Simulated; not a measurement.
{"formula": "Na2PdC2", "space_group": "P-3m1", "property": "phonon spectrum", "method": {"name": "harmonic phonons by finite displacements in r²SCAN", "program": "The DFT code for the forces and phonopy 4.13 for the interpolation, with our own scripts for the force constants and sums", "known_error": "In our tests of r²SCAN on insulators without moments, the highest optical frequency at Γ, without any longitudinal shift, was typically 1.3% from the measured one (91 crystals) and the entropy at 298 K 1.2% (62), with nine in ten within about 6 and 4%, but one soft polar mode was 30% too low."}, "notes": ["The force constants are from frozen waves at 13 distinct wavevectors, on a superlattice that is at least 17 Å across.", "The LO–TO splitting is from Born charges and ε∞ found by perturbation theory with r²SCAN.", "The sums over the modes are given whether or not the crystal survives to each temperature, and leave out anharmonicity and thermal expansion.", "An instability between the calculated wavevectors could be missed, as could a weak one to a uniform strain.", "The Debye temperature is that of a Debye spectrum with the same mean frequency, and can lie far from the usual one, which rests on the sound waves.", "The dispersion's lines are in the reciprocal axes of the conventional cell, and run from Γ up to the wave that doubles the primitive cell. A point with * is interpolated, which is least sure for the lowest branches, and can make a real mode imaginary. At ζ = 0 the longitudinal modes have their shift for that direction.", "The remaining notes are on the crystal's structure and ground state.", "In an intermetallic compound, boride, carbide or silicide of a transition metal, the gap in r²SCAN can be too wide as well as too narrow."], "structure": {"cell": {"a": 4.44, "c": 5.245}, "sites": [["Na", "2d", "1/3", "2/3", 0.2812], ["Pd", "1a", 0, 0, 0], ["C", "2c", 0, 0, 0.3799]], "relaxed_in": "r²SCAN", "starting_structure": "a calculated one from the Materials Project"}, "values": {"has_imaginary_modes": false, "highest_frequency_cm-1": 1885, "optical_frequencies_at_gamma_cm-1": [91, 158, 171, 171, 173, 173, 324, 324, 372, 372, 521, 1885], "frequencies_at_zone_boundary_cm-1": {"L": [35, 77, 98, 109, 133, 176, 191, 196, 232, 243, 248, 469, 470, 582, 1856], "M": [46, 55, 74, 101, 135, 145, 178, 191, 220, 328, 340, 370, 372, 518, 1881], "A": [48, 48, 103, 103, 134, 140, 188, 188, 237, 245, 245, 469, 469, 582, 1871]}, "dispersion_cm-1": {"(ζ, 0, 0)": {"ζ = 0": [0, 0, 0, 91, 158, 171, 171, 173, 194, 324, 352, 372, 372, 521, 1885], "ζ = 1/8*": [17, 23, 42, 91, 151, 161, 171, 182, 199, 325, 351, 372, 372, 520, 1885], "ζ = 1/4": [32, 40, 69, 95, 137, 154, 173, 186, 209, 326, 349, 371, 372, 519, 1883], "ζ = 3/8*": [42, 51, 75, 101, 133, 148, 176, 189, 217, 327, 344, 370, 372, 518, 1881], "ζ = 1/2": [46, 55, 74, 101, 135, 145, 178, 191, 220, 328, 340, 370, 372, 518, 1881]}, "(ζ, ζ, 0)": {"ζ = 0": [0, 0, 0, 91, 158, 171, 171, 173, 194, 324, 352, 372, 372, 521, 1885], "ζ = 1/6*": [30, 49, 75, 96, 133, 158, 167, 191, 209, 327, 347, 371, 372, 519, 1882], "ζ = 1/4": [41, 55, 71, 109, 130, 160, 170, 187, 216, 331, 340, 371, 372, 518, 1881], "ζ = 1/3*": [45, 59, 59, 123, 123, 164, 176, 176, 218, 335, 335, 371, 371, 517, 1880], "ζ = 1/2": [46, 55, 74, 101, 135, 145, 178, 191, 220, 328, 340, 370, 372, 518, 1881]}, "(0, 0, ζ)": {"ζ = 0": [0, 0, 0, 119, 158, 171, 171, 173, 173, 324, 324, 372, 372, 525, 1885], "ζ = 1/8*": [13, 13, 74, 135, 157, 158, 158, 180, 180, 297, 297, 401, 401, 533, 1883], "ζ = 1/4": [27, 27, 108, 137, 137, 152, 184, 184, 185, 267, 267, 437, 437, 553, 1878], "ζ = 3/8*": [41, 41, 114, 114, 124, 147, 187, 187, 224, 250, 250, 461, 461, 573, 1873], "ζ = 1/2": [48, 48, 103, 103, 134, 140, 188, 188, 237, 245, 245, 469, 469, 582, 1871]}}, "density_of_states": {"bin_width_cm-1": 100, "percent_of_modes": [19, 36, 15, 7, 10, 7, 0, 0, 0, 0, 0, 0, 0, 0, 0, 0, 0, 0, 7]}, "mean_frequency_cm-1": 336, "mean_frequency_by_element_cm-1": {"Na": 155, "Pd": 130, "C": 620}, "debye_temperature_of_the_mean_frequency_K": 644, "widest_gap_cm-1": 1272, "branch_groups": [{"branches": 11, "range_cm-1": [0, 352], "kinetic_energy_percent": {"Na": 54, "Pd": 26, "C": 20}}, {"branches": 2, "range_cm-1": [370, 470], "kinetic_energy_percent": {"C": 95}}, {"branches": 1, "range_cm-1": [517, 582], "kinetic_energy_percent": {"C": 91}}, {"branches": 1, "range_cm-1": [1854, 1885], "kinetic_energy_percent": {"C": 100}}], "zero_point_energy_meV_per_atom": 62.4, "vibrational_free_energy_meV_per_atom": {"50 K": 62, "100 K": 58, "200 K": 43, "298 K": 18, "600 K": -97, "1000 K": -303}, "vibrational_entropy_J_per_K_mol_atoms": {"50 K": 3.5, "100 K": 9.7, "200 K": 20.4, "298 K": 28.1, "600 K": 43.4, "1000 K": 55.4}, "isochoric_heat_capacity_J_per_K_mol_atoms": {"50 K": 6.0, "100 K": 12.3, "200 K": 18.2, "298 K": 20.6, "600 K": 22.9, "1000 K": 23.9}, "isochoric_specific_heat_at_298_K_J_per_g_K": 0.583, "mean_on_site_force_constant_N_per_m": {"Na": 37, "Pd": 179, "C": 504}, "rms_displacement_along_one_axis_at_298_K_Å": {"Na": 0.16, "Pd": 0.127, "C": 0.123}, "rms_displacement_along_one_axis_at_0_K_Å": {"Na": 0.075, "Pd": 0.045, "C": 0.066}, "rms_displacement_by_axis_at_298_K_Å": {"Na": {"c": 0.177, "perpendicular to c": 0.15}, "Pd": {"c": 0.08, "perpendicular to c": 0.145}, "C": {"c": 0.084, "perpendicular to c": 0.139}}}, "measured": ["The measured highest zone-centre phonon that isn't an LO mode is 1862 cm⁻¹, the C–C stretch (quoted by Billetter, thesis, 2010).", "A measured frequency includes anharmonicity, which a harmonic one leaves out, and a mode that the measurement doesn't see can lie higher."], "ground_state": {"method": "r²SCAN", "program": "dft", "energy_above_hull_meV_per_atom": 23, "magnetic_order": "none"}, "notes_on_the_results": {"notes": ["The optical frequencies at Γ are without the shift of the longitudinal modes, which takes none above the highest.", "The zone's boundary is listed only where a wave doubles the cell. The softest mode there has 76% of its kinetic energy on Pd and 19% on Na, and moves the atoms mostly perpendicular to c. Pd moves furthest."]}, "run_times": {"this_property": ["r²SCAN single point, 7 runs (5 atoms, 384 k-points): 11 to 29 s each on 4 vCPUs, summing to 2.8 min.", "r²SCAN single point, 59 runs: from 8 s (10 atoms, 192 k-points) to 24 s (20 atoms, 96 k-points) on 16 vCPUs (AMD EPYC), summing to 15 min.", "r²SCAN DFPT permittivity and Born charges with their ground state (5 atoms, 288 k-points, 972-point k-mesh for the density and further k-points of its own for the field's response): 2.1 min on 4 vCPUs (Intel Xeon).", "phonopy, phonon spectrum and thermal properties from given force constants (5 atoms): 2 s on 4 vCPUs (Intel Xeon).", "phonopy, phonon density of states from given force constants (5 atoms): 2 s on 4 vCPUs (AMD EPYC).", "phonopy, phonon dispersion from given force constants (5 atoms): 1 s on 4 vCPUs (Intel Xeon).", "Together these used 4.3 vCPU-hours."]}}